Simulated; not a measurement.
{"step": "cyclo[CCHCH(O)CHCHCH]* + O* → cyclo[CCCH(O)CHCHCH]* + OH*", "face": "Ir(211)", "about": "Part of a network of reactions for the thermal atomic layer deposition of Ir on itself. The slab was cut from the crystal at rev-vdW-DF2's lattice (a = 3.859 Å), and is 8.5 Å thick, with its lowest 50% of atoms held. It has (111) terraces three atoms wide, between (100) steps. In rev-vdW-DF2's tests of this slab with Cl, CO and an adatom, a finer k-mesh than the energies' moved an energy of adsorption by up to 0.008 eV (0.4%), a wider cell (where the site was the same) by 0.009 eV (0.5%), and more held layers by 0.02 eV (1.2%), where the percentages are of those energies' mean size.", "method": "Plane-wave PAW DFT in our DFT code. rev-vdW-DF2 made the structures and vibrations, from starts that learned potentials proposed, and r²SCAN+rVV10, optB88-vdW and RPBE are single points on those structures. optB88-vdW is close kin to rev-vdW-DF2, so their agreement shows little, and RPBE has no dispersion, so it binds large fragments too weakly. A star marks what is adsorbed. Each fragment is alone in its cell on a clean face, where a film that grows is crowded and rough. Energies are electronic, with no zero-point energy unless they say so. The slab is Ir72, with its lowest 36 atoms held, in a cell of 1.09 nm² by 25 Å, with a dipole correction. Its k-mesh is 2×2 shifted for structures and 3×3 shifted for energies, which are extrapolated from a Gaussian smearing of 0.2 eV. Each energy had a search for lower electronic states. rev-vdW-DF2's also tested for a magnet, and the other methods have spin only where it found one. Wavenumbers are with the slab held still, so by the reduced mass the stretch of a bond to one of its atoms is too low, by up to about half where that atom is much the lighter. Reactants and products are each at their lowest found, and apart, from runs that aren't among those timed here. Atoms count as bonded within 1.22 times the sum of their covalent radii plus 0.1 Å, and hollows of different stacking aren't told apart.", "search": "The learned potential PET-MAD began 18 scans and 40 guesses with the bonds half made, and refined the lowest, which it also tried at 24 other places. Another learned potential climbed from 32 copies of the lowest tops. DFT tried 1 of the lowest paths, and a lower one may exist. Moves between sites and conformers are taken to be faster than the step. One calculator jumped between all these structures, which is the likely cause of any warning on its trajectory's energy.", "known_errors": ["Against 15 barriers of small molecules on Ru, Rh, Ir and NiAl, derived from measurements (three are those of functionals that match molecular beams, one of them RPBE), the mean absolute error was 0.41 eV (46% of the mean size) in rev-vdW-DF2, 0.50 (55%) in r²SCAN+rVV10, 0.35 (39%) in optB88-vdW and 0.16 (18%) in RPBE. On average rev-vdW-DF2 put the 7 from the gas 0.56 eV (77%) too low, the 5 splittings on the surface 0.29 eV (31%) too low and the 3 recombinations 0.28 eV (22%) too high. In rev-vdW-DF2, 29 differences between them of over 0.2 eV (0.87 on average) were 58% off, and 86% had the right sign. So rev-vdW-DF2 missed our pass mark (0.2 eV and 25%, with differences under 50% off and 85% right in sign). RPBE met it. Trends between faces are barely tested. No measured case had a halogen, a precursor or a large ligand, or was on Mo or a silicide.", "A random 162 steps were searched again on PET-MAD alone, about three times as hard and from another seed. In rev-vdW-DF2 its top was over 0.1 eV lower (about 14% of a typical barrier) in 24, and that much higher in 11. Only 10 of the lower ones were converged saddles that lead to the products, and those were at most 0.5 eV lower.", "As a test of the program alone, VASP made r²SCAN+rVV10 single points on the same structures for 1099 steps of smaller fragments without spin. Its barriers differed from our DFT code's by a mean 0.004 eV (0.6% of their mean size), and by at most 0.03."], "outcome": "The top is a saddle that was converged on DFT's forces, with a negative curvature along its mode. DFT relaxations from its two sides gave the structures before and after it. Those could stop at 0.05 eV/Å, so either may be a shelf and no true minimum.", "top_above_the_reactants_eV": {"rev-vdW-DF2": 1.54, "r²SCAN+rVV10": 1.59, "optB88-vdW": 1.59, "RPBE": 1.74, "range": "0.20 eV, 12% of their mean size (0.05 eV without RPBE)"}, "reaction_energy_eV": {"rev-vdW-DF2": -0.1, "r²SCAN+rVV10": -0.25, "optB88-vdW": 0.02, "RPBE": 0.18, "range": "0.43 eV, 313% of their mean size (0.27 eV without RPBE)", "signs": "differ, but only by RPBE's"}, "rates": {"about": "By transition-state theory, at kT/h over the highest in free energy of the top and the two sides, with no tunnelling, diffusion or count of equivalent paths. Where two fragments meet, a constant is per site, and is to be multiplied by both coverages. The adsorbate's atoms vibrate harmonically on a rigid slab, with imaginary modes and those under 50 cm⁻¹ raised to that, which understates the entropy of what is loosely bound.", "°C": [200, 300, 400], "forward": {"rev-vdW-DF2_zero_point_change_to_the_top_eV": -0.18, "rev-vdW-DF2_prefactor_over_the_top_at_300_°C_per_s": "6.3e+12", "log10_rate_constant_per_s": {"rev-vdW-DF2": [-1.7, 0.9, 2.7], "r²SCAN+rVV10": [-2.3, 0.4, 2.3], "optB88-vdW": [-2.3, 0.4, 2.3], "RPBE": [-3.9, -0.9, 1.2], "range": [2.2, 1.8, 1.5], "range_without_RPBE": [0.6, 0.5, 0.4]}}, "backward": {"rev-vdW-DF2_zero_point_change_to_the_top_eV": -0.15, "rev-vdW-DF2_prefactor_over_the_top_at_300_°C_per_s": "3.2e+12", "log10_rate_constant_per_s": {"rev-vdW-DF2": [-3.4, -0.6, 1.4], "r²SCAN+rVV10": [-5.5, -2.4, -0.1], "optB88-vdW": [-2.6, 0.0, 1.9], "RPBE": [-2.6, 0.1, 2.0], "range": [2.9, 2.5, 2.1], "range_without_RPBE": [2.9, 2.4, 2.0]}}}, "in_rev-vdW-DF2": {"apart": {"cyclo[CCHCH(O)CHCHCH]*": "O to 1 Ir; C to 1 Ir (×4); C to 2 Ir", "O*": "O to 2 Ir", "OH*": "O to 2 Ir", "cyclo[CCCH(O)CHCHCH]*": "O to 1 Ir; C to 2 Ir (×2); C to 1 Ir (×3)"}, "along_the_path": {"before": {"eV_against_the_top_on_the_structures_mesh": -1.18, "parting_C4–H5_Å": 1.09, "forming_H5–O13_Å": 2.37, "bonded": "O to 1 Ir; C to 1 Ir (×4); C to 2 Ir; O to 2 Ir"}, "top": {"eV_against_the_top_on_the_structures_mesh": 0.0, "parting_C4–H5_Å": 1.59, "forming_H5–O13_Å": 1.13, "bonded": "O to 1 Ir; C to 1 Ir (×4); C to 2 Ir; O to 2 Ir"}, "after": {"eV_against_the_top_on_the_structures_mesh": -0.17, "parting_C4–H5_Å": 2.57, "forming_H5–O13_Å": 0.98, "bonded": "O to 1 Ir; C to 1 Ir (×4); C to 3 Ir; O to 2 Ir"}}, "at_the_top": {"bonds_to_the_slab_Å": {"O1–Ir(s)": [2.04], "C4–Ir(s)": [2.06], "C6–Ir(s)": [2.14, 2.33], "C7–Ir(s)": [2.12], "C9–Ir(s)": [2.47], "C11–Ir(s)": [2.12], "O13–Ir(s)": [2.04, 2.06]}, "own_bonds_Å": {"O1–C2": 1.4, "C2–C4": 1.56, "C4–C6": 1.42, "C6–C7": 1.49, "C7–C9": 1.45, "C2–C11": 1.55, "C9–C11": 1.45}, "bader_charge_e": -1.33, "bader_charges_e": {"O1": -0.92, "C2": 0.56, "C4": -0.27, "C6": -0.2, "C7": -0.1, "C9": -0.09, "C11": -0.11, "O13": -0.91}, "work_function_eV": {"clean": 5.53, "with_it": 4.9}, "d_band_centre_of_the_bonded_atoms_when_clean_eV": -2.06, "largest_move_of_a_slab_atom_Å": 0.19, "wavenumbers_cm-1": "916i 131 164 200 271 306 323 397 404 426 465 480 484 547 583 612 720 766 795 825 833 876 918 947 967 1004 1096 1102 1159 1189 1238 1248 1277 1288 1348 2857 2991 3061 3082", "structure_Å": "O1 0.00 0.00 1.28; C2 1.19 -0.44 1.89; H3 0.91 -0.75 2.92; C4 1.85 -1.64 1.13; H5 0.81 -2.84 1.16; C6 3.25 -1.85 1.12; C7 4.12 -0.91 1.88; H8 4.95 -1.31 2.47; C9 3.60 0.41 2.15; H10 4.23 1.10 2.72; C11 2.20 0.74 1.96; H12 1.83 1.54 2.61; O13 0.05 -3.68 1.23; Ir(s) 0.14 0.74 -0.61; Ir(s) 2.21 -0.97 -0.78; Ir(s) 4.29 -2.71 -0.54; Ir(s) 4.78 -0.10 0.04; Ir(s) 2.56 1.60 0.06; Ir(s) 0.52 -5.30 0.08; Ir(s) -1.65 -3.51 0.08"}}, "run_times": ["a search for a fragment's poses with the learned potential PET-MAD (84 atoms): 545 s on 16 vCPUs (AMD EPYC).", "a search for a step's saddles with the learned potential PET-MAD (85 atoms): 1,484 s on 16 vCPUs (AMD EPYC).", "rev-vdW-DF2 search for a saddle and its ends in our DFT code, with the learned potential PET-MAD choosing the steps (85 atoms): 588 s on 16 vCPUs (Intel Xeon).", "rev-vdW-DF2 relaxation of a slab in our DFT code (72 atoms): 37 s on 16 vCPUs (AMD EPYC).", "rev-vdW-DF2 single point on a slab in our DFT code, with a search for lower electronic states, 3 runs (72 to 85 atoms): 23 to 326 s each on 16 vCPUs (AMD EPYC).", "r²SCAN+rVV10 single point on a slab in our DFT code, with a search for lower electronic states, 2 runs (72 to 85 atoms): 120 to 502 s each on 16 vCPUs (AMD EPYC, Intel Xeon).", "optB88-vdW single point on a slab in our DFT code, with a search for lower electronic states, 2 runs (72 to 85 atoms): 48 to 81 s each on 16 vCPUs (AMD EPYC).", "RPBE single point on a slab in our DFT code, with a search for lower electronic states, 2 runs (72 to 85 atoms): 37 to 50 s each on 16 vCPUs (AMD EPYC).", "searches for saddles and their ends with a learned potential, and not DFT (85 atoms): 17 s on one shared H100.", "rev-vdW-DF2 force constants of an adsorbate by finite differences in our DFT code, 3 runs (85 atoms): 376 to 642 s each on 16 vCPUs (AMD EPYC, Intel Xeon)."]}